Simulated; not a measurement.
{"material": "amorphous SiO₂/largely crystalline HfO₂ with an oxide layer of 75% Sc and 25% P", "family": "dipole layers between amorphous silica and largely crystalline hafnia", "design": {"dopant": "P", "codopant": "Sc", "share": 75}, "added_cations_1e14_per_cm2": {"P": 1.81, "Sc": 5.44}, "method": "Learned potentials made this structure. NEP89 quenched the two films, and PET-MAD relaxed them, and then, with every mass set to 25 u, melted the middle of the stack at 5000 K, held it at 3200 K for 4.5 ps, cooled it to 1400 K in 9 ps and then to 100 K, and relaxed it. r²SCAN at 500 eV (PAW, Γ point, dipole correction) then relaxed it for up to 12 steps, towards 0.12 eV/Å. Atoms tagged 0 stayed where the potentials put them, and those tagged 2 moved as one body. The undoped stacks' and crystalline oxides' values were calculated beforehand in the DFT code, with the same PAW files. A threshold shift is the vacuum step of a blank, which is the same stack with a layer of HfO₂, less this stack's. In trials with P alone, no chain of bonds joined the silica to the hafnia in 3 of 16 cells. The shift of such a cell is that of two separate faces with the oxide between them, and not of a bonded gate stack.", "check_against_measurements": "This method missed its check: for six elements, differences between mean shifts were 0.32 V off, where 0.25 was allowed and predicting no change gives 0.44. That supports a large change's direction, and not its size. The other quantities are unchecked. No measured shift was compared for P. Measured with Sc alone, in other stacks: −0.05 V for a whole film of its oxide, with fixed charge taken out (Adachi et al., ECS Transactions 11(4), 157, 2007).", "limits": "There is no silicon channel, gate metal or fixed charge, and the layer was put at the interface by hand. The potentials have no explicit long-range electrostatics. PET-MAD's energies favour large dipoles more than r²SCAN's do, so it probably exaggerates differences between layers. The slab's free faces can set its gap. The melt's height is fixed by an assumed volume for each oxide, which the added thickness mostly repeats.", "note": "This is one small glass. Its step scatters from glass to glass by 0.6 to 1.2 V, depending on the layer, so only the mean of many is a prediction. A state's shares are as the DFT code divides it among the atoms, and another division would give other shares.", "zero_of_the_shifts": "The blank only adds HfO₂ to HfO₂, which should shift nothing, yet its vacuum step lies 0.26 ± 0.05 V from that of the stack with no layer, for an unknown cause. So the zero of these shifts is unsure by about that much, and those from the blank were mostly more negative than the measured ones. This layer's mean shift is negative from the blank and positive from the stack with no layer, so the calculation doesn't show which way it moves a threshold.", "threshold_shift_of_all_cells_V": {"mean": -0.219, "standard_error": 0.077, "cells": 128, "mean_from_the_stack_with_no_layer": 0.046}, "r2SCAN": {"vacuum_step_hafnia_less_silica_eV": -1.311, "slab_gap_eV": 4.189, "highest_filled_state_shares": {"Si": 0.01, "O": 0.95, "Hf": 0.02, "Sc": 0.01, "P": 0.0}, "lowest_empty_state_shares": {"Si": 0.0, "O": 0.38, "Hf": 0.61, "Sc": 0.0, "P": 0.0}, "threshold_shift_V": -0.781, "largest_force_left_eV_per_angstrom": 0.1, "dopants": {"P": {"effective_coordination_number": 3.96, "oxygen_bond_angstrom": 1.538, "share_of_its_oxygens_on_Si": 0.0, "share_of_its_oxygens_on_Hf": 0.75}, "Sc": {"effective_coordination_number": 5.13, "oxygen_bond_angstrom": 2.091, "share_of_its_oxygens_on_Si": 0.38, "share_of_its_oxygens_on_Hf": 0.57}}, "Si_O_Si_bridges": 44, "oxygens_on_one_Si": 8, "O_O_bonds": 0}, "structure_from_the_learned_potentials": {"cell_angstrom": [10.5, 10.5, 29.0], "elements": "Si O Si Si Si O O O O Si O O Si O O O O O Si O O Si O O Si Si O Si O Si O O O O Si O O Si O Si O O O Si Si O Si Si Si O Si O O O Si O O O O O O O O Si O O O O O Si O O O Hf Hf Hf Hf Hf Hf O Hf O Hf O O O O O Hf Hf O O O O Hf O O O Hf O O O O O Hf O O O O Hf Hf Hf Hf O O O O O O O O Hf O Hf O O O Hf O O O O Hf O O O O Hf O Hf O O Hf O O Sc O O Sc Sc O O O O O O O P Sc O O O Sc Sc P O", "tags": "1111011000111011111000110010011000100100011110010011110001100100001101111212212111112121222112222111121212112122121122111121122111221122222212221111111111111111111111", "positions_angstrom": [[9.324, 8.412, 11.706], [9.827, 9.96, 11.888], [6.478, 7.645, 11.677], [2.306, 7.299, 9.468], [8.864, 7.868, 6.313], [10.338, 2.087, 11.926], [0.562, 4.554, 12.082], [5.533, 2.681, 6.651], [7.373, 4.471, 6.011], [2.384, 2.802, 8.866], [3.028, 9.438, 12.977], [9.271, 3.809, 10.232], [5.679, 4.791, 11.558], [10.433, 10.126, 8.542], [4.365, 10.15, 10.561], [8.954, 1.111, 9.847], [9.238, 8.141, 10.113], [3.368, 1.802, 9.649], [7.998, 7.448, 9.339], [9.747, 3.645, 5.362], [7.304, 3.575, 8.455], [9.928, 2.061, 5.742], [6.472, 6.096, 12.106], [4.394, 1.584, 15.341], [4.35, 5.27, 8.771], [6.373, 3.944, 7.161], [2.649, 8.356, 10.633], [0.784, 9.171, 7.53], [3.167, 4.187, 8.652], [9.436, 2.76, 15.969], [10.366, 7.297, 12.285], [6.188, 0.344, 5.632], [8.029, 0.079, 7.477], [1.421, 7.861, 8.215], [0.116, 3.421, 10.988], [2.064, 2.247, 7.403], [4.922, 0.519, 7.985], [6.48, 1.998, 11.747], [10.311, 8.581, 6.392], [8.949, 4.845, 6.144], [3.718, 6.763, 8.85], [1.402, 6.201, 10.293], [7.833, 8.279, 12.354], [8.529, 4.486, 8.998], [4.674, 0.866, 9.574], [1.906, 10.106, 6.846], [2.13, 1.106, 6.27], [9.257, 0.913, 11.437], [5.07, 1.144, 6.484], [5.334, 5.141, 7.502], [3.764, 9.066, 11.58], [5.052, 8.227, 12.101], [5.961, 1.559, 10.267], [8.006, 5.87, 9.587], [7.746, 10.481, 5.872], [3.649, 1.097, 5.686], [9.071, 6.394, 5.638], [5.311, 5.045, 10.013], [5.4, 3.309, 17.26], [9.815, 1.931, 7.371], [0.899, 1.515, 5.271], [5.531, 1.696, 13.021], [9.45, 4.824, 7.7], [9.256, 0.728, 8.31], [8.181, 7.773, 7.798], [7.981, 8.925, 5.432], [6.772, 3.586, 11.646], [7.858, 1.22, 12.158], [8.751, 1.072, 5.154], [1.033, 6.16, 11.893], [6.636, 7.936, 10.063], [1.136, 3.042, 9.826], [1.741, 6.195, 20.158], [6.977, 9.144, 23.416], [6.769, 4.888, 15.977], [8.727, 6.56, 22.317], [5.224, 1.308, 22.315], [3.508, 5.518, 19.446], [5.225, 6.558, 22.318], [8.378, 5.916, 15.454], [6.997, 0.605, 19.554], [9.761, 1.518, 14.913], [10.425, 1.92, 19.307], [2.17, 6.469, 12.949], [1.724, 10.439, 23.786], [10.14, 3.755, 19.589], [10.48, 5.151, 21.838], [1.69, 1.328, 20.178], [10.476, 9.147, 23.417], [1.725, 6.558, 22.322], [10.472, 10.401, 21.833], [10.311, 7.687, 18.662], [10.332, 5.414, 17.58], [3.474, 10.396, 21.831], [10.476, 3.894, 23.419], [6.977, 2.421, 22.027], [1.723, 2.745, 23.842], [2.24, 9.004, 19.735], [10.368, 5.676, 19.593], [5.86, 3.832, 14.63], [6.705, 5.065, 18.265], [8.727, 7.996, 23.844], [7.148, 0.602, 17.584], [5.225, 10.437, 23.788], [7.15, 9.334, 16.782], [10.477, 7.677, 22.027], [0.941, 6.822, 15.656], [4.812, 3.946, 19.596], [8.724, 10.437, 23.792], [3.289, 0.204, 19.664], [8.727, 1.309, 22.317], [3.476, 9.144, 23.415], [0.165, 0.155, 16.234], [1.725, 7.998, 23.846], [5.129, 0.897, 20.177], [5.098, 6.662, 20.06], [6.978, 10.394, 21.831], [3.475, 7.67, 22.03], [5.284, 8.407, 17.411], [8.618, 6.474, 20.215], [9.212, 9.136, 16.253], [6.945, 7.135, 19.321], [10.475, 2.429, 22.024], [1.485, 5.028, 16.392], [7.884, 3.074, 15.976], [6.977, 7.671, 22.028], [8.723, 5.187, 23.789], [9.53, 7.06, 16.588], [8.888, 1.038, 20.178], [7.147, 9.102, 19.306], [5.226, 2.745, 23.841], [3.472, 5.144, 21.835], [0.354, 9.152, 19.784], [2.51, 4.24, 17.974], [6.973, 5.145, 21.833], [3.475, 2.422, 22.028], [5.224, 5.186, 23.791], [3.474, 3.893, 23.419], [8.727, 2.745, 23.844], [1.723, 1.31, 22.313], [3.374, 0.906, 17.901], [5.226, 7.996, 23.842], [6.976, 3.893, 23.417], [1.725, 5.188, 23.798], [6.614, 10.17, 15.134], [3.412, 2.51, 16.843], [6.988, 2.729, 19.193], [3.608, 8.073, 15.574], [6.356, 1.621, 15.022], [2.999, 0.374, 14.463], [7.707, 7.342, 17.487], [1.731, 1.523, 15.778], [0.278, 10.434, 18.312], [5.317, 6.322, 16.003], [1.317, 9.635, 15.019], [2.624, 3.935, 15.125], [2.583, 1.87, 13.254], [4.423, 7.38, 16.655], [1.065, 2.644, 14.138], [9.986, 2.078, 17.337], [10.495, 3.897, 15.46], [4.302, 4.435, 12.272], [4.147, 3.226, 13.739], [2.086, 7.908, 14.273], [5.997, 3.709, 18.644], [3.476, 6.642, 17.655]]}, "structure_after_r2SCAN": {"cell_angstrom": [10.5, 10.5, 29.0], "elements": "Si O Si Si Si O O O O Si O O Si O O O O O Si O O Si O O Si Si O Si O Si O O O O Si O O Si O Si O O O Si Si O Si Si Si O Si O O O Si O O O O O O O O Si O O O O O Si O O O Hf Hf Hf Hf Hf Hf O Hf O Hf O O O O O Hf Hf O O O O Hf O O O Hf O O O O O Hf O O O O Hf Hf Hf Hf O O O O O O O O Hf O Hf O O O Hf O O O O Hf O O O O Hf O Hf O O Hf O O Sc O O Sc Sc O O O O O O O P Sc O O O Sc Sc P O", "tags": "1111011000111011111000110010011000100100011110010011110001100100001101111212212111112121222112222111121212112122121122111121122111221122222212221111111111111111111111", "positions_angstrom": [[9.294, 8.443, 11.7], [9.746, 10.002, 11.872], [6.431, 7.678, 11.695], [2.299, 7.283, 9.452], [8.864, 7.868, 6.313], [10.205, 2.127, 11.898], [0.492, 4.563, 12.049], [5.533, 2.681, 6.651], [7.373, 4.471, 6.011], [2.384, 2.802, 8.866], [2.858, 9.48, 12.864], [9.235, 3.829, 10.206], [5.616, 4.811, 11.552], [10.433, 10.126, 8.542], [4.338, 10.123, 10.503], [8.906, 1.121, 9.827], [9.218, 8.132, 10.119], [3.322, 1.776, 9.648], [7.967, 7.464, 9.34], [9.747, 3.645, 5.362], [7.304, 3.575, 8.455], [9.928, 2.061, 5.742], [6.366, 6.132, 12.125], [3.921, 1.65, 15.18], [4.35, 5.27, 8.771], [6.373, 3.944, 7.161], [2.634, 8.32, 10.624], [0.784, 9.171, 7.53], [3.167, 4.187, 8.652], [9.069, 2.972, 15.769], [10.423, 7.39, 12.282], [6.188, 0.344, 5.632], [8.029, 0.079, 7.477], [1.421, 7.861, 8.215], [0.07, 3.423, 10.94], [2.064, 2.247, 7.403], [4.922, 0.519, 7.985], [6.356, 2.036, 11.809], [10.311, 8.581, 6.392], [8.949, 4.845, 6.144], [3.718, 6.763, 8.85], [1.374, 6.187, 10.265], [7.82, 8.259, 12.364], [8.503, 4.513, 8.98], [4.652, 0.875, 9.569], [1.906, 10.106, 6.846], [2.13, 1.106, 6.27], [9.128, 0.939, 11.426], [5.07, 1.144, 6.484], [5.334, 5.141, 7.502], [3.723, 9.085, 11.556], [5.027, 8.312, 12.136], [5.875, 1.627, 10.296], [7.972, 5.888, 9.579], [7.746, 10.481, 5.872], [3.649, 1.097, 5.686], [9.071, 6.394, 5.638], [5.343, 5.051, 9.986], [4.844, 2.971, 17.149], [9.815, 1.931, 7.371], [0.899, 1.515, 5.271], [5.352, 1.787, 13.032], [9.45, 4.824, 7.7], [9.256, 0.728, 8.31], [8.181, 7.773, 7.798], [7.981, 8.925, 5.432], [6.712, 3.62, 11.716], [7.723, 1.198, 12.126], [8.751, 1.072, 5.154], [1.02, 6.151, 11.86], [6.614, 7.964, 10.079], [1.117, 3.041, 9.815], [1.177, 6.189, 19.845], [6.394, 9.149, 23.095], [6.484, 5.189, 15.748], [8.143, 6.565, 21.996], [4.641, 1.313, 21.994], [2.958, 5.458, 19.217], [4.641, 6.562, 21.997], [8.083, 6.083, 15.02], [6.447, 0.644, 19.233], [9.24, 1.701, 14.712], [9.88, 2.012, 19.048], [2.133, 6.435, 12.942], [1.14, 10.444, 23.464], [9.43, 3.826, 19.266], [9.896, 5.156, 21.517], [1.154, 1.397, 19.866], [9.893, 9.151, 23.096], [1.141, 6.563, 22.0], [9.889, 10.405, 21.512], [9.662, 7.762, 18.384], [9.955, 5.529, 17.291], [2.89, 10.4, 21.51], [9.892, 3.899, 23.098], [6.393, 2.426, 21.706], [1.14, 2.75, 23.521], [1.546, 9.042, 19.504], [9.786, 5.727, 19.286], [5.486, 3.919, 14.669], [6.04, 5.025, 17.912], [8.143, 8.0, 23.523], [6.635, 0.698, 17.25], [4.641, 10.441, 23.466], [6.672, 9.334, 16.53], [9.893, 7.682, 21.706], [0.534, 6.948, 15.403], [4.3, 3.929, 19.378], [8.14, 10.442, 23.47], [2.688, 0.172, 19.35], [8.143, 1.314, 21.995], [2.892, 9.149, 23.094], [-0.336, 0.282, 15.923], [1.142, 8.003, 23.524], [4.561, 0.87, 19.833], [4.534, 6.664, 19.753], [6.394, 10.399, 21.51], [2.891, 7.675, 21.708], [4.8, 8.277, 17.316], [8.0, 6.495, 19.886], [8.694, 9.215, 15.985], [6.352, 7.153, 18.941], [9.892, 2.433, 21.703], [1.174, 5.179, 16.186], [7.554, 3.379, 15.994], [6.393, 7.676, 21.707], [8.139, 5.191, 23.467], [9.15, 7.172, 16.268], [8.348, 1.018, 19.858], [6.691, 9.132, 18.886], [4.642, 2.749, 23.52], [2.888, 5.148, 21.514], [-0.333, 9.258, 19.484], [1.987, 4.185, 17.802], [6.39, 5.15, 21.512], [2.891, 2.426, 21.706], [4.64, 5.191, 23.47], [2.891, 3.898, 23.097], [8.144, 2.75, 23.523], [1.139, 1.315, 21.992], [2.74, 0.761, 17.559], [4.642, 8.001, 23.52], [6.392, 3.897, 23.095], [1.142, 5.192, 23.477], [6.0, 10.211, 15.0], [2.832, 2.489, 16.651], [6.517, 2.771, 19.0], [3.098, 8.26, 15.468], [5.893, 1.728, 15.308], [2.596, 0.447, 14.264], [7.175, 7.2, 17.091], [1.262, 1.584, 15.496], [-0.305, 10.509, 17.995], [4.834, 6.459, 15.611], [0.804, 9.744, 14.694], [2.267, 3.99, 14.978], [2.283, 1.977, 13.064], [3.923, 7.393, 16.396], [0.744, 2.794, 13.918], [9.669, 2.218, 17.08], [10.168, 4.043, 15.22], [4.188, 4.473, 12.159], [3.883, 3.271, 13.625], [1.665, 8.026, 14.039], [5.447, 3.638, 18.395], [2.951, 6.502, 17.269]]}, "run_times": ["melt and quench of 2 cells with the learned potential PET-MAD, 64 runs (166 atoms): 2,189 to 5,757 s each on 4 vCPUs (AMD EPYC, Intel Xeon).", "r²SCAN relaxation, 128 runs (166 atoms): 149 to 872 s each on 16 vCPUs (AMD EPYC, Intel Xeon).", "HSE06 single point, 4 runs (166 atoms): 520 to 951 s each on 16 vCPUs (AMD EPYC, Intel Xeon)."]}